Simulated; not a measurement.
{"formula": "Co3Pt", "space_group": "I4/mmm", "property": "plasma frequency and Fermi velocity", "method": {"name": "r²SCAN", "program": "The DFT code and BoltzTraP2 26.3.1", "known_error": "In our tests on 28 metals, its plasma frequencies missed the measured ones by 13% in the median and were mostly too high, most of all in the magnets Fe and FeSn, at 1.7 and 2.6 times the measured."}, "notes": ["BoltzTraP2 interpolated the bands from 3344 irreducible k-points. The sums over the Fermi surface are at 300 K, without spin–orbit coupling. The plasma frequency is Drude's, unscreened. All electrons are taken to have one mean free path λ, which isn't calculated. Correlations that make electrons heavier are left out.", "These are the figures of the magnetic order that is given, and can change much with that order.", "The remaining notes are on the crystal's structure and ground state.", "r²SCAN puts the magnetic metals Cr, Fe and Co too low in energy beside many of their compounds, so one that has been made can seem unstable, most of all where that element is among its competing phases.", "r²SCAN can give a metal moments that are too large, or that the real one lacks, and can choose the wrong order."], "caution": "The crystal's structure or ground state is in some doubt; see the notes after the results.", "values": {"plasma_frequency_eV": 5.93, "rms_fermi_velocity_1e5_m_per_s": 4.28, "resistivity_times_mean_free_path_1e-16_ohm_m2": 8.28, "lowest_plasma_frequency_eV": 5.88, "highest_plasma_frequency_eV": 5.96, "resistivity_times_mean_free_path_along_best_axis_1e-16_ohm_m2": 7.79, "resistivity_times_mean_free_path_along_worst_axis_1e-16_ohm_m2": 9.47, "spin_polarisation_of_current_percent": 49}, "structure": {"cell": {"a": 3.665, "c": 14.466}, "sites": [["Co", "4c", 0, 0.5, 0], ["Co", "4d", 0, 0.5, 0.25], ["Co", "4e", 0, 0, 0.1245], ["Pt", "4e", 0, 0, 0.3746]], "relaxed_in": "r²SCAN", "starting_structure": "a calculated one from the Alexandria database"}, "ground_state": {"method": "r²SCAN", "program": "dft", "energy_above_hull_meV_per_atom": 45, "magnetic_order": "ferromagnetic"}, "notes_on_the_results": {"notes": ["The plasma frequency is 5.96 eV in the ab plane and 5.88 along c, with a root mean square of 5.93.", "The resistivity times λ is 7.79 × 10⁻¹⁶ Ω m² in the ab plane and 9.47 along c, with a harmonic mean of 8.28.", "The mean plasma frequency is 5.12 eV for the majority spin and 3.00 eV for the minority spin, which add in squares. In these sums the two spins have 0.12 and 0.77 states per eV and atom, with root-mean-square velocities of 9.95 and 2.33 × 10⁵ m/s. With one relaxation time, the current's spin polarisation is 49%, in favour of the majority spin.", "The remaining notes are on the crystal's structure and ground state.", "The crystal lies 45 meV per atom above another structure of this formula, one from the Materials Project in space group P6_3/mmc."]}, "run_times": {"this_property": ["r²SCAN single point with band energies, 20 runs (8 atoms, 1,125 k-points, spin-polarised): from 17 s (bands at 87 k-points) to 31 s (bands at 320 k-points) on 16 vCPUs (AMD EPYC), summing to 7.8 min.", "BoltzTraP2, band interpolation and Boltzmann transport, 4 runs (8 atoms): from 44 s (19 bands, 87 irreducible k-points) to 54 s (20 bands, 525 irreducible k-points) on 4 vCPUs (AMD EPYC), summing to 3.4 min.", "BoltzTraP2, band interpolation and Boltzmann transport (8 atoms, 20 bands, 3,344 irreducible k-points): 1.9 min on 32 vCPUs (AMD EPYC).", "Together these used 3.3 vCPU-hours."]}}